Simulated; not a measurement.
{"conductor": "CoSi2 (fluorite)", "boundary": "Σ3 (112)[1-10] symmetric tilt boundary", "disorientation_deg": 60.0, "guest": "P in place of Co", "series": ["The resistance that guests add to the Σ3 (112)[1-10] symmetric tilt boundary of CoSi2 (fluorite)", "The resistance that P adds to conductors' grain boundaries"], "method": "Landauer transmission at zero bias between two semi-infinite perfect crystals, from plane-wave PAW DFT in our DFT code, in r²SCAN, PBEsol and LAK (the meta-GGA of Lebeda, Aschebrock and Kümmel), all on one structure. The junction's potential comes from a slab of 135 atoms, with about 15 Å or more of each crystal, k-points that span 38 Å or more, a Gaussian smearing of 0.1 eV and no search for lower electronic states. Each crystal's potential comes from a bulk run of its own. The plane waves fade out smoothly around 510 eV in r²SCAN, 390 eV in PBEsol and 570 eV in LAK. The conductance per area, G, is averaged over the electrons' energies at 300 K, with the atoms at rest, and is summed over 581 inequivalent k-points in r²SCAN, which the program refined. With G₁ and G₂ the perfect crystals' ballistic conductances, the specific resistance is 1/G − (1/G₁ + 1/G₂)/2, a formula that takes the arriving electrons' directions to be randomised. 1 fΩ m² is 10⁻¹⁵ Ω m². Those sizes and methods are of the cell with 2.89 guests per nm². The clean boundary has the same cutoffs, in its own repeat.", "structure_found_by": "The clean boundary is flat, ordered and at 0 K. 869 trials on interatomic potentials, ranked by the learned potential PET-MAD, proposed its forms, at the crystal's own composition. r²SCAN relaxed the best in a periodic bicrystal, whose boundaries are about 12 Å apart, and this is the lowest that ended soundly, or the simplest that ties with it. It was then set between two perfect crystals at r²SCAN's lattice, which were held at the offset of that bicrystal's grains, and r²SCAN relaxed the 19 Å between them again, in a slab with about 7 Å or more of each. At 0.96 guests per nm², a learned potential proposed the guest's sites, r²SCAN relaxed 6 of them, and the lowest sound one was taken. Each denser cell starts from that site in a smaller repeat, with no new search, so it needn't be the lowest form at its coverage, and whether it would form wasn't calculated. Every cell was relaxed as a bicrystal with guests at one of its two boundaries, whose grains could part and slide, and then between perfect crystals as the clean one was. The guests are an ordered array, and not a random one. The dilute guest had no moment over 0.1 μB, so no cell has spin.", "tests": "On 15 ordered grain boundaries in 11 conductors, 25 Å of each crystal in the slab changed the resistance by at most 0.5%. Relaxing a region about 10 Å thicker around each of those boundaries changed its resistance by at most 2%. As a second code, SIESTA with TBtrans repeated 200 of our smaller ordered boundaries in PBEsol, on the same structures and by the same formula. Of those, 95 had a guest, and 183 were drawn at random. It gave no result on 2 more. Our DFT code's whole resistance differed from SIESTA's by a median 1.3%, and by at most 20%. In seven null tests, in which the guest was the host's own atom in a shaken supercell, the resistance came within 1.5% of the clean boundary's, and our margin for a real change is twice that. Without the refined run, what the guests add in the main method moved by a median 0.2% of the clean boundary's resistance, and by at most 3%, in 51 cells of 19 cases. A null test at copper's coherent twin was then 3.6% off, so without that run the margin is 7% at a boundary that reflects under a tenth.", "lab_check": "We found no usable measurement of what a known amount of an impurity adds to a boundary's resistance. On elemental metals' clean boundaries this method missed its lab check, as in earlier studies, since real polycrystals resisted up to several times as much.", "the_dilute_site": {"about": "In r²SCAN, PBEsol and RPBE, on r²SCAN's structures, scaled to each method's lattice, at a fixed length and at 0 K. A negative energy favours the boundary over the guest's lowest such site in the bulk. In 20 tests, twice the area moved such an energy by about 0.04 eV on average (3 to 6% of the mean size), and by 0.2 eV at most. The lab check above isn't of these energies.", "sort": "in place of Co", "distance_from_the_boundary's_plane_A": 1.13}, "by_coverage": [{"guests_per_nm2": 0.96, "guests'_spacing_along_their_rows_and_between_those_A": [9.2, 11.3], "doubts": ["Some of these results are doubtful; see the notes after them."], "results": {"r²SCAN": {"specific_resistance_fOhm_m2": 1.38, "conductance_per_fOhm_m2": 0.3823, "perfect_crystal's_ballistic_conductance_per_fOhm_m2": 0.811, "percent_of_channels_reflected": 52.9, "program's_estimate_of_the_k_sum's_error_in_the_conductance_percent": 0.7}, "PBEsol": {"specific_resistance_fOhm_m2": 1.32, "conductance_per_fOhm_m2": 0.3932, "perfect_crystal's_ballistic_conductance_per_fOhm_m2": 0.817, "percent_of_channels_reflected": 51.9, "program's_estimate_of_the_k_sum's_error_in_the_conductance_percent": 0.7}, "LAK": {"specific_resistance_fOhm_m2": 1.43, "conductance_per_fOhm_m2": 0.3745, "perfect_crystal's_ballistic_conductance_per_fOhm_m2": 0.806, "percent_of_channels_reflected": 53.5, "program's_estimate_of_the_k_sum's_error_in_the_conductance_percent": 0.5}}, "clean_boundary's_specific_resistance_fOhm_m2": {"r²SCAN": 1.71, "PBEsol": 1.6, "LAK": 1.8}, "added_resistance_fOhm_m2": {"r²SCAN": -0.32, "PBEsol": -0.28, "LAK": -0.38}, "added_as_percent_of_the_clean": {"r²SCAN": -19, "PBEsol": -18, "LAK": -21}, "agreement": "All 3 methods with a value have it lower the resistance, by 18% to 21%.", "in_r²SCAN": {"guest's_neighbours_within_1.25_times_its_shortest_bonds_A": {"Co": [2.23], "Si": [2.38, 2.38, 2.43, 2.45, 2.49, 2.49, 2.55]}, "widening_over_the_clean_boundary_A": 0.05, "grains'_slide_from_the_start_A": 0.24, "largest_change_in_a_distance_under_3.5_A_from_the_start_A": 0.16, "guest's_Bader_charge_e": -1.46}, "notes_on_the_results": {"doubts": ["In r²SCAN and PBEsol and LAK this cell or the clean one lacks the second, refined self-consistent run, so their difference is less sure."]}}, {"guests_per_nm2": 2.89, "guests'_spacing_along_their_rows_and_between_those_A": [3.8, 9.2], "doubts": ["Some of these results are doubtful; see the notes after them."], "results": {"r²SCAN": {"specific_resistance_fOhm_m2": 2.1, "conductance_per_fOhm_m2": 0.2997, "perfect_crystal's_ballistic_conductance_per_fOhm_m2": 0.811, "percent_of_channels_reflected": 63.1, "program's_estimate_of_the_k_sum's_error_in_the_conductance_percent": 0.6}, "PBEsol": {"specific_resistance_fOhm_m2": 1.97, "conductance_per_fOhm_m2": 0.3135, "perfect_crystal's_ballistic_conductance_per_fOhm_m2": 0.817, "percent_of_channels_reflected": 61.6, "program's_estimate_of_the_k_sum's_error_in_the_conductance_percent": 0.5}, "LAK": {"specific_resistance_fOhm_m2": 2.21, "conductance_per_fOhm_m2": 0.29, "perfect_crystal's_ballistic_conductance_per_fOhm_m2": 0.807, "percent_of_channels_reflected": 64.1, "program's_estimate_of_the_k_sum's_error_in_the_conductance_percent": 0.6}}, "clean_boundary's_specific_resistance_fOhm_m2": {"r²SCAN": 1.71, "PBEsol": 1.6, "LAK": 1.8}, "added_resistance_fOhm_m2": {"r²SCAN": 0.4, "PBEsol": 0.36, "LAK": 0.41}, "added_as_percent_of_the_clean": {"r²SCAN": 23, "PBEsol": 23, "LAK": 22}, "agreement": "All 3 methods with a value have it raise the resistance, by 22% to 23%.", "in_r²SCAN": {"guest's_neighbours_within_1.25_times_its_shortest_bonds_A": {"Co": [2.23], "Si": [2.36, 2.36, 2.44, 2.46, 2.46, 2.47, 2.62]}, "widening_over_the_clean_boundary_A": 0.11, "grains'_slide_from_the_start_A": 0.37, "largest_change_in_a_distance_under_3.5_A_from_the_start_A": 0.39, "guest's_Bader_charge_e": -1.4}, "notes_on_the_results": {"doubts": ["From its start at the searched site the grains slid by 0.4 Å, and neighbours' distances changed by up to 0.4 Å. So the boundary has changed its form, and the added resistance includes that.", "In r²SCAN and PBEsol and LAK this cell or the clean one lacks the second, refined self-consistent run, so their difference is less sure."]}}], "the_boundary": {"about": "In r²SCAN, for the clean boundary in the periodic bicrystal. A bond joins unlike atoms within 2.88 Å. An atom is disturbed if its neighbours lie, as a root mean square, over a tenth of the shortest bond from their places in either grain.", "lattice_constants_A": [5.316, 5.316, 5.316], "energy_J_m2": 0.712, "excess_volume_A3_per_A2": 0.14, "repeat's_area_A2": 34.6, "the_boundary's_plane_is": "no mirror or glide plane", "disturbed_atoms_per_nm2": 43.3, "net_bonds_missing_per_nm2": 2.9, "shortest_distances_A": {"bicrystal": {"Co–Co": 2.41, "Co–Si": 2.22, "Si–Si": 2.42}, "bulk": {"Co–Co": 3.76, "Co–Si": 2.3, "Si–Si": 2.66}}}, "structure_at_2.89_guests_per_nm2": {"guest's_place_among_the_atoms_between_counted_from_0": 28, "repeat_in_the_plane_A": [[3.7587, 0.0, 0.0], [0.0, 9.2068, 0.0]], "lower_crystal": {"fills_the_heights_below_A": 2.707, "vectors_A": [[-3.7587, 0.0, 0.0], [0.0, -9.2068, 0.0], [1.8793, -3.0689, 1.085]], "atoms_A": [["Co", 2.819, -1.172, -0.006], ["Si", 2.819, -0.405, 2.164], ["Si", 2.819, 1.129, 6.504]]}, "atoms_between_A": [["Si", 0.94, 1.122, 3.236], ["Si", 0.94, 5.722, 3.261], ["Co", 0.94, 8.027, 3.247], ["Si", 2.819, 7.255, 4.33], ["Si", 2.819, 2.656, 4.338], ["Co", 2.819, 4.951, 4.345], ["Si", 0.94, 4.188, 5.436], ["Si", 0.94, 8.785, 5.421], ["Co", 0.94, 1.879, 5.41], ["Si", 2.819, 1.115, 6.496], ["Co", 2.819, 8.012, 6.506], ["Si", 2.819, 5.71, 6.514], ["Si", 0.94, 2.638, 7.577], ["Si", 0.94, 7.26, 7.591], ["Co", 0.94, 4.95, 7.635], ["Si", 2.819, 8.793, 8.644], ["Co", 2.819, 1.883, 8.675], ["Si", 2.819, 4.186, 8.702], ["Si", 0.94, 1.105, 9.771], ["Si", 0.94, 5.718, 9.766], ["Co", 0.94, 8.032, 9.797], ["Si", 2.819, 7.264, 10.726], ["Si", 2.819, 2.529, 10.787], ["Co", 2.819, 4.962, 10.967], ["Si", 0.94, 4.008, 11.751], ["Si", 0.94, 8.695, 11.989], ["Co", 0.94, 1.8, 12.064], ["Si", 2.819, 7.159, 13.116], ["P", 2.819, 4.686, 13.183], ["Si", 2.819, 2.249, 13.308], ["Co", 0.94, 7.712, 14.143], ["Si", 0.94, 0.827, 14.266], ["Si", 0.94, 5.474, 14.374], ["Si", 2.819, 8.455, 15.381], ["Co", 2.819, 1.544, 15.4], ["Si", 2.819, 3.75, 15.628], ["Co", 0.94, 4.625, 16.426], ["Si", 0.94, 6.967, 16.455], ["Si", 0.94, 2.257, 16.546], ["Co", 2.819, 7.687, 17.532], ["Si", 2.819, 0.77, 17.601], ["Si", 2.819, 5.409, 17.607], ["Si", 0.94, 8.45, 18.662], ["Si", 0.94, 3.856, 18.667], ["Co", 0.94, 1.545, 18.686], ["Si", 2.819, 2.325, 19.76], ["Si", 2.819, 6.935, 19.744], ["Co", 2.819, 4.624, 19.739], ["Si", 0.94, 5.394, 20.832], ["Si", 0.94, 0.787, 20.857], ["Co", 0.94, 7.694, 20.833]], "upper_crystal": {"fills_the_heights_above_A": 21.382, "vectors_A": [[3.7587, 0.0, 0.0], [0.0, 9.2068, 0.0], [-1.8793, 3.0689, 1.085]], "atoms_A": [["Co", 0.94, 10.773, 12.159], ["Si", 0.94, 10.006, 14.329], ["Si", 0.94, 8.471, 18.669]]}}, "run_times": ["r²SCAN relaxation between two leads, in our DFT code (87 atoms): 24 s on one H200.", "r²SCAN relaxation of a bicrystal and its third vector, in our DFT code (198 atoms): 1,631 s on 32 vCPUs (Intel Xeon).", "r²SCAN relaxation of a bicrystal and its third vector, in our DFT code (198 atoms): 11 s on one H100.", "r²SCAN relaxation between two leads, in our DFT code, 2 runs (87 to 261 atoms): 98 to 342 s each on 32 vCPUs (AMD EPYC, Intel Xeon).", "r²SCAN transmission in our DFT code, 2 runs (135 to 405 atoms): 70 to 383 s each on one H100.", "PBEsol transmission in our DFT code (405 atoms): 306 s on one H100.", "LAK transmission in our DFT code, 2 runs (135 to 405 atoms): 63 to 476 s each on one H100.", "PBEsol transmission in our DFT code, 2 runs (135 atoms): 467 to 931 s each on 32 vCPUs (AMD EPYC).", "r²SCAN relaxation of a bicrystal and its third vector, in our DFT code, 2 runs (66 atoms): 37 to 255 s each on 16 vCPUs (AMD EPYC, Intel Xeon).", "r²SCAN transmission in our DFT code (135 atoms): 1,071 s on 32 vCPUs (AMD EPYC).", "LAK transmission in our DFT code (135 atoms): 3,225 s on 32 vCPUs (Intel Xeon)."]}